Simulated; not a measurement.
{"formula": "NaInGe2O6", "space_group": "C2/c", "property": "surface energy and band edges", "of": {"face": "(1 1 -1)", "termination": "NaO, with Ge at 0.39 Å beneath it as cut"}, "method": {"name": "r²SCAN on a slab, with HSE06 for the band edges that are marked so", "program": "dft", "known_error": "In our tests on ten faces, ionisation energies were on average 0.4 eV off in HSE06 and 0.8 in r²SCAN, and up to 1.1 and 1.7 too low (MgO), and seven faces' affinities 0.3 and 0.4 eV off on average, and up to 0.9 and 1.2; the surface energy is untested."}, "notes": ["The cut parts groups that share a corner in the crystal, and leaves the bridging O on only one of them. Such a face may bond again in a way that wasn't found, and lie much lower.", "The band edges are the crystal's own, and leave out the face's states in the gap.", "The cut breaks 11.1 Na–O (2.43 to 2.85 Å), 3.7 Ge–O (1.78 Å) and 3.7 In–O (2.22 Å) bonds per nm², for the two new faces together.", "The slab is bare and stoichiometric. A learned potential (PET-OMat) chose its cut and starting positions, from which r²SCAN relaxed it, with its middle held. A reconstruction may have been missed.", "The remaining notes are on the crystal's structure and ground state.", "The gap in r²SCAN is typically 20 to 30% too narrow, by our tests."], "caution": "Some of these results are doubtful; see the notes after them.", "values": {"surface_energy_J_per_m2": 0.95, "ionisation_energy_eV": 7.33, "electron_affinity_eV": 4.05, "ionisation_energy_hse06_eV": 8.13, "electron_affinity_hse06_eV": 3.76, "gap_at_face_eV": 2.52, "filled_surface_states_above_valence_top_eV": 0.75, "tensile_surface_stress_averaged_over_directions_N_per_m": -0.2, "outer_atoms_move_out_from_slab_middle_A": {"Na": -0.29, "O": -0.09}}, "structure": {"cell": {"a": 10.258, "b": 9.156, "c": 5.605, "beta": 107.2}, "sites": [["Na", "4e", 0, 0.1956, 0.25], ["In", "4e", 0, 0.6006, 0.25], ["Ge", "8f", 0.2089, 0.091, 0.7539], ["O", "8f", 0.1124, 0.4169, 0.1435], ["O", "8f", 0.1403, 0.0206, 0.9856], ["O", "8f", 0.1426, 0.2613, 0.6645]], "relaxed_in": "r²SCAN", "starting_structure": "a measured one from the Crystallography Open Database", "slab": {"atoms": 100, "thickness_A": 23.3, "surface_cell": {"a": 6.88, "b": 7.85, "gamma": 93.3}}}, "ground_state": {"method": "r²SCAN", "program": "dft", "energy_above_hull_meV_per_atom": 0, "magnetic_order": "none"}, "notes_on_the_results": {"notes": ["Relaxing forms new Ge–O bonds of 1.84 Å in place of severed ones.", "It moves Ge atoms by up to 1.3 Å, so the values are of a face that has rearranged, and may no longer end as it was cut."]}, "run_times": {"this_property": ["The learned potential PET-OMat, first guess at the structure, which DFT may not use (20 atoms): 17 s on 4 vCPUs (AMD EPYC).", "The learned potential PET-OMat, screening and relaxations of candidate slabs, 4 runs: from 3.2 min (at most 128 atoms, 1 face) to 9.8 min (at most 128 atoms, 14 faces) on 16 vCPUs, summing to 20 min.", "r²SCAN relaxation in a fixed cell, 5 runs (cell with vacuum): from 20 s (40 atoms, 9 k-points, 5 steps) to 61 s (100 atoms, 9 k-points, 6 steps) on 16 vCPUs (AMD EPYC), summing to 3.2 min.", "r²SCAN single point, 9 runs: from 16 s (60 atoms, 4 k-points, cell with vacuum) to 4.3 min (100 atoms, 60 k-points, cell with vacuum) on 16 vCPUs (AMD EPYC), summing to 8.5 min.", "r²SCAN single point, 4 runs: from 17 s (20 atoms, 48 k-points) to 29 s (40 atoms, 6 k-points, cell with vacuum) on 4 vCPUs (AMD EPYC), summing to 83 s.", "r²SCAN single point with band energies, 2 runs (cell with vacuum): 39 s (60 atoms, 12 k-points, bands at 29 k-points) and 92 s (100 atoms, 9 k-points, bands at 20 k-points) on 16 vCPUs (AMD EPYC).", "r²SCAN single point with band energies, 2 runs (20 atoms, bands at 1 k-point): 11 s (24 k-points) and 11 s (36 k-points) on 4 vCPUs (AMD EPYC).", "HSE06 single point, 3 runs: from 14 s (20 atoms, 24 k-points) to 73 s (60 atoms, 4 k-points, cell with vacuum) on 16 vCPUs (AMD EPYC), summing to 2.3 min.", "Together these used 9.8 vCPU-hours.", "These runs were for 4 cuts of its faces together."]}}